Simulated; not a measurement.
{"material": "amorphous P₀.₉Hf₀.₁O₂.₄₅ on 4H-SiC", "family": "amorphous insulators on GaN and silicon carbide", "design": {"channel": "4H-SiC", "host": "P", "guest": "Hf", "share": 0.1, "nitrogen": 0}, "what": "one periodic stack of amorphous P₀.₉Hf₀.₁O₂.₄₅ and 4H-SiC(0001), with two interfaces", "formula": "Hf3C120H24O83P26Si120", "method": "Quenched from the melt with the learned potential PET-MAD, and partly relaxed in r²SCAN with the channel's inner planes held. The barriers use this stack's line-up, HSE06 edges for the channel, and dielectric-dependent PBE0 edges for the vibrating glass. The channel is two mirrored halves, whose backs are capped with hydrogen and face each other across a gap.", "check_against_measurements": {"summary": "Barriers for holes were compared with 18 photoemission values from three groups, mostly of simple oxides on GaN. A change of insulator within one group's values was 0.63 eV off, against 1.03 eV for predicting no change, but among the metal oxides alone it was hardly better than predicting no change. Barriers for electrons failed the same check (1.6 eV off, no better than no change), and oxynitrides, the interface's own dipole and the other properties are unchecked.", "properties": {"barrier for holes": {"bar": "missed, with an error in a change of 0.63 eV, where 0.5 was allowed and predicting no change gives 1.03", "least_change_taken_as_resolved": "0.65 eV"}}, "failed": {"barrier for electrons": "an error in a change of 1.63 eV, against a bar of 0.50 and 1.60 for predicting no change"}}, "known_limit": "Against 12 measured cases on GaN and SiC, ten of this method's conduction edges were within about 0.8 eV, as often high as low. MgO's was about 3 eV too low, and that of an oxide of Al and Ti 1.5 eV too high. So a change in the barrier for electrons between insulators was no better than predicting none.", "caveats": ["By our own rule, a cell is partly crystallised if its cations' strongest Bragg peak is over half a perfect crystal's. Glassy ones have 0.15 to 0.4 of it, and some lie between.", "The hybrid's gaps of these glasses can miss those of real films by about 2 eV either way. Silica's is 9.9 eV against a measured 8.9 (Afanas'ev and Stesmans, 2000), and MgO's barriers on GaN are 2.3 eV for holes and 0.1 for electrons, against a measured 1.2 and 2.8 (Supardan and colleagues, 2019)."], "quench_ps": 13.8, "partly_crystallised": false, "strongest_bragg_peak_of_the_cations": 0.328, "barriers_ev": {"electrons": 4.048, "holes": 1.967}, "r2scan_gap_at_one_k_point_ev": 1.913, "largest_force_left_ev_angstrom": 0.231, "structure_from_learned_potential": {"lattice_angstrom": [[9.228, 5.328, 0.0], [-9.228, 5.328, 0.0], [0.0, 0.0, 49.632]], "sites_fractional": [["Si", 0.9986, 0.5002, 0.5513], ["Si", 0.1709, 0.8337, 0.5515], ["Si", 0.9996, 0.9994, 0.5514], ["Si", 0.1644, 0.3332, 0.5531], ["Si", 0.3294, 0.6704, 0.552], ["Si", 0.34, 0.1668, 0.5521], ["Si", 0.4987, 0.4995, 0.5527], ["Si", 0.6717, 0.8349, 0.5517], ["Si", 0.506, 0.0081, 0.5507], ["Si", 0.665, 0.3323, 0.5507], ["Si", 0.8342, 0.6709, 0.551], ["Si", 0.8362, 0.1681, 0.5523], ["C", 0.1643, 0.6663, 0.5384], ["C", 0.3352, 0.0, 0.5387], ["C", 0.1695, 0.1664, 0.5411], ["C", 0.3325, 0.5023, 0.5409], ["C", 0.5031, 0.836, 0.541], ["C", 0.4998, 0.3352, 0.5388], ["C", 0.6655, 0.6663, 0.5393], ["C", 0.835, 0.0009, 0.5389], ["C", 0.6721, 0.1702, 0.5382], ["C", 0.8318, 0.5021, 0.5401], ["C", 0.0035, 0.835, 0.5394], ["C", 0.0006, 0.3348, 0.5392], ["Si", 0.1661, 0.6663, 0.5009], ["Si", 0.3334, 0.0001, 0.501], ["Si", 0.1672, 0.1665, 0.5019], ["Si", 0.3329, 0.5003, 0.502], ["Si", 0.5008, 0.8338, 0.5017], ["Si", 0.4996, 0.3336, 0.5011], ["Si", 0.6661, 0.6662, 0.5012], ["Si", 0.8335, 0.0002, 0.5011], ["Si", 0.6678, 0.1673, 0.5009], ["Si", 0.8329, 0.5003, 0.5014], ["Si", 0.0009, 0.8338, 0.5012], ["Si", 0.0001, 0.3336, 0.5014], ["C", 0.1667, 0.5, 0.4888], ["C", 0.3333, 0.8333, 0.4888], ["C", 0.1667, 1.0, 0.4888], ["C", 0.3333, 0.3333, 0.4888], ["C", 0.5, 0.6667, 0.4888], ["C", 0.5, 0.1667, 0.4888], ["C", 0.6667, 0.5, 0.4888], ["C", 0.8333, 0.8333, 0.4888], ["C", 0.6667, 1.0, 0.4888], ["C", 0.8333, 0.3333, 0.4888], ["C", 0.0, 0.6667, 0.4888], ["C", 0.0, 0.1667, 0.4888], ["Si", 0.1667, 0.5, 0.4507], ["Si", 0.3333, 0.8333, 0.4507], ["Si", 0.1667, 1.0, 0.4507], ["Si", 0.3333, 0.3333, 0.4507], ["Si", 0.5, 0.6667, 0.4507], ["Si", 0.5, 0.1667, 0.4507], ["Si", 0.6667, 0.5, 0.4507], ["Si", 0.8333, 0.8333, 0.4507], ["Si", 0.6667, 1.0, 0.4507], ["Si", 0.8333, 0.3333, 0.4507], ["Si", 0.0, 0.6667, 0.4507], ["Si", 0.0, 0.1667, 0.4507], ["C", 0.1667, 0.6667, 0.438], ["C", 0.3333, 0.0, 0.438], ["C", 0.1667, 0.1667, 0.438], ["C", 0.3333, 0.5, 0.438], ["C", 0.5, 0.8333, 0.438], ["C", 0.5, 0.3333, 0.438], ["C", 0.6667, 0.6667, 0.438], ["C", 0.8333, 0.0, 0.438], ["C", 0.6667, 0.1667, 0.438], ["C", 0.8333, 0.5, 0.438], ["C", 0.0, 0.8333, 0.438], ["C", 0.0, 0.3333, 0.438], ["Si", 0.1667, 0.6667, 0.3999], ["Si", 0.3333, 0.0, 0.3999], ["Si", 0.1667, 0.1667, 0.3999], ["Si", 0.3333, 0.5, 0.3999], ["Si", 0.5, 0.8333, 0.3999], ["Si", 0.5, 0.3333, 0.3999], ["Si", 0.6667, 0.6667, 0.3999], ["Si", 0.8333, 0.0, 0.3999], ["Si", 0.6667, 0.1667, 0.3999], ["Si", 0.8333, 0.5, 0.3999], ["Si", 0.0, 0.8333, 0.3999], ["Si", 0.0, 0.3333, 0.3999], ["C", 1.0, 0.5, 0.3874], ["C", 0.1667, 0.8333, 0.3874], ["C", 0.0, 0.0, 0.3874], ["C", 0.1667, 0.3333, 0.3874], ["C", 0.3333, 0.6667, 0.3874], ["C", 0.3333, 0.1667, 0.3874], ["C", 0.5, 0.5, 0.3874], ["C", 0.6667, 0.8333, 0.3874], ["C", 0.5, 1.0, 0.3874], ["C", 0.6667, 0.3333, 0.3874], ["C", 0.8333, 0.6667, 0.3874], ["C", 0.8333, 0.1667, 0.3874], ["Si", 1.0, 0.5, 0.3492], ["Si", 0.1667, 0.8333, 0.3492], ["Si", 0.0, 0.0, 0.3492], ["Si", 0.1667, 0.3333, 0.3492], ["Si", 0.3333, 0.6667, 0.3492], ["Si", 0.3333, 0.1667, 0.3492], ["Si", 0.5, 0.5, 0.3492], ["Si", 0.6667, 0.8333, 0.3492], ["Si", 0.5, 1.0, 0.3492], ["Si", 0.6667, 0.3333, 0.3492], ["Si", 0.8333, 0.6667, 0.3492], ["Si", 0.8333, 0.1667, 0.3492], ["C", 0.1667, 0.6667, 0.3365], ["C", 0.3333, 0.0, 0.3365], ["C", 0.1667, 0.1667, 0.3365], ["C", 0.3333, 0.5, 0.3365], ["C", 0.5, 0.8333, 0.3365], ["C", 0.5, 0.3333, 0.3365], ["C", 0.6667, 0.6667, 0.3365], ["C", 0.8333, 0.0, 0.3365], ["C", 0.6667, 0.1667, 0.3365], ["C", 0.8333, 0.5, 0.3365], ["C", 0.0, 0.8333, 0.3365], ["C", 0.0, 0.3333, 0.3365], ["H", 0.1667, 0.6667, 0.315], ["H", 0.3333, 0.0, 0.315], ["H", 0.1667, 0.1667, 0.315], ["H", 0.3333, 0.5, 0.315], ["H", 0.5, 0.8333, 0.315], ["H", 0.5, 0.3333, 0.315], ["H", 0.6667, 0.6667, 0.315], ["H", 0.8333, 0.0, 0.315], ["H", 0.6667, 0.1667, 0.315], ["H", 0.8333, 0.5, 0.315], ["H", 0.0, 0.8333, 0.315], ["H", 0.0, 0.3333, 0.315], ["Si", 0.9995, 0.5033, 0.9995], ["Si", 0.1627, 0.8311, 0.0002], ["Si", 0.9963, 0.9992, 0.9986], ["Si", 0.1691, 0.3361, 0.0003], ["Si", 0.334, 0.6659, 0.0007], ["Si", 0.3354, 0.1671, 0.9999], ["Si", 0.4995, 0.5009, 0.0013], ["Si", 0.6703, 0.8374, 0.9982], ["Si", 0.5001, 0.0051, 0.9995], ["Si", 0.6639, 0.3303, 0.0003], ["Si", 0.837, 0.6677, 1.0], ["Si", 0.8323, 0.1645, 0.9988], ["C", 0.1678, 0.6667, 0.0125], ["C", 0.3307, 0.9986, 0.0123], ["C", 0.1673, 0.1676, 0.0111], ["C", 0.3339, 0.501, 0.0138], ["C", 0.5, 0.8355, 0.0109], ["C", 0.4996, 0.3345, 0.013], ["C", 0.6682, 0.6677, 0.0113], ["C", 0.8332, 0.0007, 0.0131], ["C", 0.6672, 0.1668, 0.0129], ["C", 0.8314, 0.4981, 0.0124], ["C", 0.9997, 0.8347, 0.0129], ["C", 0.0009, 0.3354, 0.011], ["Si", 0.167, 0.6666, 0.0508], ["Si", 0.3326, 0.9995, 0.0506], ["Si", 0.1666, 0.1666, 0.0502], ["Si", 0.3332, 0.5, 0.0514], ["Si", 0.5004, 0.8344, 0.0501], ["Si", 0.4999, 0.3336, 0.051], ["Si", 0.6676, 0.6674, 0.0503], ["Si", 0.8331, 0.9999, 0.0505], ["Si", 0.6669, 0.1664, 0.0507], ["Si", 0.8328, 0.4994, 0.0507], ["Si", 0.9997, 0.8339, 0.0507], ["Si", 1.0, 0.3336, 0.0502], ["C", 0.1667, 0.5, 0.0633], ["C", 0.3333, 0.8333, 0.0633], ["C", 0.1667, 1.0, 0.0633], ["C", 0.3333, 0.3333, 0.0633], ["C", 0.5, 0.6667, 0.0633], ["C", 0.5, 0.1667, 0.0633], ["C", 0.6667, 0.5, 0.0633], ["C", 0.8333, 0.8333, 0.0633], ["C", 0.6667, 1.0, 0.0633], ["C", 0.8333, 0.3333, 0.0633], ["C", 0.0, 0.6667, 0.0633], ["C", 0.0, 0.1667, 0.0633], ["Si", 0.1667, 0.5, 0.1015], ["Si", 0.3333, 0.8333, 0.1015], ["Si", 0.1667, 1.0, 0.1015], ["Si", 0.3333, 0.3333, 0.1015], ["Si", 0.5, 0.6667, 0.1015], ["Si", 0.5, 0.1667, 0.1015], ["Si", 0.6667, 0.5, 0.1015], ["Si", 0.8333, 0.8333, 0.1015], ["Si", 0.6667, 1.0, 0.1015], ["Si", 0.8333, 0.3333, 0.1015], ["Si", 0.0, 0.6667, 0.1015], ["Si", 0.0, 0.1667, 0.1015], ["C", 0.1667, 0.6667, 0.1142], ["C", 0.3333, 0.0, 0.1142], ["C", 0.1667, 0.1667, 0.1142], ["C", 0.3333, 0.5, 0.1142], ["C", 0.5, 0.8333, 0.1142], ["C", 0.5, 0.3333, 0.1142], ["C", 0.6667, 0.6667, 0.1142], ["C", 0.8333, 0.0, 0.1142], ["C", 0.6667, 0.1667, 0.1142], ["C", 0.8333, 0.5, 0.1142], ["C", 0.0, 0.8333, 0.1142], ["C", 0.0, 0.3333, 0.1142], ["Si", 0.1667, 0.6667, 0.1522], ["Si", 0.3333, 0.0, 0.1522], ["Si", 0.1667, 0.1667, 0.1522], ["Si", 0.3333, 0.5, 0.1522], ["Si", 0.5, 0.8333, 0.1522], ["Si", 0.5, 0.3333, 0.1522], ["Si", 0.6667, 0.6667, 0.1522], ["Si", 0.8333, 0.0, 0.1522], ["Si", 0.6667, 0.1667, 0.1522], ["Si", 0.8333, 0.5, 0.1522], ["Si", 0.0, 0.8333, 0.1522], ["Si", 0.0, 0.3333, 0.1522], ["C", 1.0, 0.5, 0.1648], ["C", 0.1667, 0.8333, 0.1648], ["C", 0.0, 0.0, 0.1648], ["C", 0.1667, 0.3333, 0.1648], ["C", 0.3333, 0.6667, 0.1648], ["C", 0.3333, 0.1667, 0.1648], ["C", 0.5, 0.5, 0.1648], ["C", 0.6667, 0.8333, 0.1648], ["C", 0.5, 1.0, 0.1648], ["C", 0.6667, 0.3333, 0.1648], ["C", 0.8333, 0.6667, 0.1648], ["C", 0.8333, 0.1667, 0.1648], ["Si", 1.0, 0.5, 0.2029], ["Si", 0.1667, 0.8333, 0.2029], ["Si", 0.0, 0.0, 0.2029], ["Si", 0.1667, 0.3333, 0.2029], ["Si", 0.3333, 0.6667, 0.2029], ["Si", 0.3333, 0.1667, 0.2029], ["Si", 0.5, 0.5, 0.2029], ["Si", 0.6667, 0.8333, 0.2029], ["Si", 0.5, 1.0, 0.2029], ["Si", 0.6667, 0.3333, 0.2029], ["Si", 0.8333, 0.6667, 0.2029], ["Si", 0.8333, 0.1667, 0.2029], ["C", 0.1667, 0.6667, 0.2156], ["C", 0.3333, 0.0, 0.2156], ["C", 0.1667, 0.1667, 0.2156], ["C", 0.3333, 0.5, 0.2156], ["C", 0.5, 0.8333, 0.2156], ["C", 0.5, 0.3333, 0.2156], ["C", 0.6667, 0.6667, 0.2156], ["C", 0.8333, 0.0, 0.2156], ["C", 0.6667, 0.1667, 0.2156], ["C", 0.8333, 0.5, 0.2156], ["C", 0.0, 0.8333, 0.2156], ["C", 0.0, 0.3333, 0.2156], ["H", 0.1667, 0.6667, 0.2372], ["H", 0.3333, 0.0, 0.2372], ["H", 0.1667, 0.1667, 0.2372], ["H", 0.3333, 0.5, 0.2372], ["H", 0.5, 0.8333, 0.2372], ["H", 0.5, 0.3333, 0.2372], ["H", 0.6667, 0.6667, 0.2372], ["H", 0.8333, 0.0, 0.2372], ["H", 0.6667, 0.1667, 0.2372], ["H", 0.8333, 0.5, 0.2372], ["H", 0.0, 0.8333, 0.2372], ["H", 0.0, 0.3333, 0.2372], ["O", 0.7403, 0.2605, 0.7357], ["O", 0.3569, 0.5545, 0.8766], ["P", 0.505, 0.7766, 0.7748], ["P", 0.5158, 0.1727, 0.5982], ["O", 0.5138, 0.6561, 0.672], ["P", 0.6185, 0.7536, 0.8146], ["O", 0.2002, 0.3653, 0.9663], ["O", 0.763, 0.7795, 0.8199], ["O", 0.7898, 0.8979, 0.6773], ["O", 0.7649, 0.8607, 0.9072], ["O", 0.3223, 0.1859, 0.6692], ["P", 0.13, 0.5427, 0.7059], ["O", 0.2879, 0.5812, 0.6992], ["O", 0.5285, 0.1775, 0.627], ["O", 0.0482, 0.7712, 0.7149], ["O", 0.3558, 0.5038, 0.9255], ["O", 0.8457, 0.163, 0.5847], ["O", 0.6222, 0.6016, 0.6281], ["O", 0.1274, 0.4914, 0.9055], ["P", 0.6791, 0.9245, 0.8951], ["O", 0.9722, 0.1802, 0.7412], ["O", 0.8632, 0.6671, 0.9671], ["O", 0.976, 0.3263, 0.7918], ["O", 0.9895, 0.5011, 0.5839], ["O", 0.2174, 0.8695, 0.6734], ["P", 0.8375, 0.8336, 0.5978], ["O", 0.993, 0.1466, 0.9161], ["P", 0.9557, 0.2049, 0.7134], ["P", 0.5971, 0.2407, 0.7321], ["P", 0.35, 0.0658, 0.7294], ["O", 0.4887, 0.1349, 0.7088], ["O", 0.7153, 0.6561, 0.7079], ["O", 0.8405, 0.7028, 0.5842], ["P", 0.9782, 0.5192, 0.6155], ["O", 0.1322, 0.6554, 0.6218], ["O", 0.9913, 0.394, 0.6278], ["O", 0.7406, 0.9979, 0.8666], ["P", 0.8825, 0.1442, 0.8574], ["P", 0.0768, 0.7624, 0.6835], ["O", 0.2193, 0.3127, 0.8912], ["O", 0.5953, 0.8235, 0.7502], ["O", 0.1456, 0.2024, 0.6356], ["P", 0.4205, 0.7106, 0.8626], ["O", 0.3038, 0.8986, 0.7322], ["P", 0.2633, 0.772, 0.6048], ["P", 0.5005, 0.1728, 0.9531], ["O", 0.5178, 0.0415, 0.583], ["O", 0.5013, 0.4923, 0.5854], ["P", 0.3391, 0.5019, 0.956], ["O", 0.3536, 0.7444, 0.7738], ["P", 0.0935, 0.1432, 0.8948], ["O", 0.1443, 0.6207, 0.7327], ["O", 0.9998, 0.6735, 0.9241], ["O", 0.4099, 0.355, 0.6284], ["P", 0.0006, 0.6702, 0.953], ["P", 0.4704, 0.5135, 0.6162], ["P", 0.2895, 0.2691, 0.6506], ["O", 0.017, 0.1445, 0.6896], ["P", 0.3893, 0.5316, 0.6851], ["O", 0.6077, 0.3955, 0.7272], ["P", 0.6077, 0.4982, 0.7051], ["O", 0.2829, 0.4053, 0.6671], ["O", 0.8886, 0.2798, 0.8639], ["O", 0.1383, 0.8047, 0.9672], ["O", 0.7008, 0.8334, 0.5853], ["O", 0.8035, 0.1308, 0.6969], ["O", 0.6778, 0.8447, 0.966], ["O", 0.5214, 0.6452, 0.7912], ["O", 0.0012, 0.5327, 0.9667], ["O", 0.6365, 0.308, 0.9674], ["O", 0.6989, 0.1961, 0.8063], ["Hf", 0.9964, 0.225, 0.614], ["O", 0.9854, 0.9985, 0.9664], ["O", 0.6453, 0.3113, 0.5835], ["O", 0.9372, 0.7261, 0.6696], ["O", 0.0108, 0.1206, 0.8659], ["O", 0.5215, 0.8067, 0.8869], ["O", 0.3357, 0.6376, 0.9665], ["O", 0.1829, 0.8301, 0.5847], ["O", 0.8314, 0.1579, 0.9665], ["O", 0.5231, 0.6963, 0.8419], ["O", 0.9725, 0.9757, 0.5852], ["O", 0.4673, 0.1582, 0.7533], ["O", 0.3092, 0.6894, 0.584], ["O", 0.1564, 0.0512, 0.8966], ["P", 0.8598, 0.0581, 0.6747], ["P", 0.8478, 0.2269, 0.8069], ["O", 0.8575, 0.5363, 0.624], ["O", 0.0841, 0.7737, 0.766], ["O", 0.4424, 0.4699, 0.7084], ["O", 0.2312, 0.0927, 0.7255], ["O", 0.8602, 0.1107, 0.6468], ["P", 0.2437, 0.4642, 0.8991], ["Hf", 0.8329, 0.006, 0.9423], ["Hf", 0.7333, 0.6908, 0.6629], ["O", 0.6811, 0.0287, 0.9157], ["O", 0.8508, 0.8429, 0.6274], ["O", 0.3764, 0.8756, 0.6219], ["O", 0.3631, 0.1717, 0.9671], ["O", 0.032, 0.3779, 0.7056], ["O", 0.5956, 0.8785, 0.8018], ["P", 0.1427, 0.7728, 0.7401], ["O", 0.3669, 0.5633, 0.6196], ["O", 0.3184, 0.7508, 0.8528], ["O", 0.6236, 0.4642, 0.6759], ["O", 0.8755, 0.1189, 0.8255], ["O", 0.5004, 0.1795, 0.9241], ["O", 0.1475, 0.3176, 0.5851], ["O", 0.069, 0.5978, 0.6839], ["O", 0.4739, 0.5006, 0.9674], ["O", 0.4983, 0.0345, 0.9666], ["O", 0.3733, 0.1658, 0.5848]]}, "structure_after_r2scan": {"lattice_angstrom": [[9.228, 5.328, 0.0], [-9.228, 5.328, 0.0], [0.0, 0.0, 49.632]], "sites_fractional": [["Si", 0.9976, 0.4984, 0.5518], ["Si", 0.1697, 0.8319, 0.5518], ["Si", 0.999, 0.9977, 0.5516], ["Si", 0.1638, 0.3322, 0.5536], ["Si", 0.3294, 0.6695, 0.5525], ["Si", 0.3393, 0.1656, 0.5524], ["Si", 0.4985, 0.4981, 0.5527], ["Si", 0.6715, 0.833, 0.5522], ["Si", 0.5052, 0.0062, 0.551], ["Si", 0.6646, 0.3308, 0.551], ["Si", 0.8338, 0.6686, 0.551], ["Si", 0.8351, 0.1661, 0.5525], ["C", 0.1638, 0.6646, 0.5388], ["C", 0.3344, 0.9985, 0.5389], ["C", 0.1689, 0.1654, 0.5414], ["C", 0.3323, 0.5015, 0.5412], ["C", 0.5031, 0.8346, 0.5412], ["C", 0.4994, 0.334, 0.539], ["C", 0.6652, 0.6648, 0.5394], ["C", 0.8344, 0.9994, 0.5391], ["C", 0.6711, 0.1685, 0.5384], ["C", 0.8316, 0.5003, 0.5401], ["C", 0.0031, 0.8337, 0.5394], ["C", 1.0, 0.3337, 0.5395], ["Si", 0.1659, 0.6659, 0.5012], ["Si", 0.3333, 0.9997, 0.5012], ["Si", 0.1671, 0.1662, 0.5021], ["Si", 0.3326, 0.5002, 0.5022], ["Si", 0.5009, 0.8336, 0.5019], ["Si", 0.4996, 0.3334, 0.5013], ["Si", 0.666, 0.666, 0.5014], ["Si", 0.8333, 0.9999, 0.5013], ["Si", 0.6679, 0.1671, 0.501], ["Si", 0.8327, 0.4999, 0.5015], ["Si", 0.001, 0.8336, 0.5013], ["Si", 1.0, 0.3335, 0.5017], ["C", 0.1667, 0.5, 0.4888], ["C", 0.3333, 0.8333, 0.4888], ["C", 0.1667, 1.0, 0.4888], ["C", 0.3333, 0.3333, 0.4888], ["C", 0.5, 0.6667, 0.4888], ["C", 0.5, 0.1667, 0.4888], ["C", 0.6667, 0.5, 0.4888], ["C", 0.8333, 0.8333, 0.4888], ["C", 0.6667, 1.0, 0.4888], ["C", 0.8333, 0.3333, 0.4888], ["C", 0.0, 0.6667, 0.4888], ["C", 0.0, 0.1667, 0.4888], ["Si", 0.1667, 0.5, 0.4507], ["Si", 0.3333, 0.8333, 0.4507], ["Si", 0.1667, 1.0, 0.4507], ["Si", 0.3333, 0.3333, 0.4507], ["Si", 0.5, 0.6667, 0.4507], ["Si", 0.5, 0.1667, 0.4507], ["Si", 0.6667, 0.5, 0.4507], ["Si", 0.8333, 0.8333, 0.4507], ["Si", 0.6667, 1.0, 0.4507], ["Si", 0.8333, 0.3333, 0.4507], ["Si", 0.0, 0.6667, 0.4507], ["Si", 0.0, 0.1667, 0.4507], ["C", 0.1667, 0.6667, 0.438], ["C", 0.3333, 0.0, 0.438], ["C", 0.1667, 0.1667, 0.438], ["C", 0.3333, 0.5, 0.438], ["C", 0.5, 0.8333, 0.438], ["C", 0.5, 0.3333, 0.438], ["C", 0.6667, 0.6667, 0.438], ["C", 0.8333, 0.0, 0.438], ["C", 0.6667, 0.1667, 0.438], ["C", 0.8333, 0.5, 0.438], ["C", 0.0, 0.8333, 0.438], ["C", 0.0, 0.3333, 0.438], ["Si", 0.1667, 0.6667, 0.3999], ["Si", 0.3333, 0.0, 0.3999], ["Si", 0.1667, 0.1667, 0.3999], ["Si", 0.3333, 0.5, 0.3999], ["Si", 0.5, 0.8333, 0.3999], ["Si", 0.5, 0.3333, 0.3999], ["Si", 0.6667, 0.6667, 0.3999], ["Si", 0.8333, 0.0, 0.3999], ["Si", 0.6667, 0.1667, 0.3999], ["Si", 0.8333, 0.5, 0.3999], ["Si", 0.0, 0.8333, 0.3999], ["Si", 0.0, 0.3333, 0.3999], ["C", 1.0, 0.5, 0.3874], ["C", 0.1667, 0.8333, 0.3874], ["C", 0.0, 0.0, 0.3874], ["C", 0.1667, 0.3333, 0.3874], ["C", 0.3333, 0.6667, 0.3874], ["C", 0.3333, 0.1667, 0.3874], ["C", 0.5, 0.5, 0.3874], ["C", 0.6667, 0.8333, 0.3874], ["C", 0.5, 1.0, 0.3874], ["C", 0.6667, 0.3333, 0.3874], ["C", 0.8333, 0.6667, 0.3874], ["C", 0.8333, 0.1667, 0.3874], ["Si", 1.0, 0.5, 0.3492], ["Si", 0.1667, 0.8333, 0.3492], ["Si", 0.0, 0.0, 0.3492], ["Si", 0.1667, 0.3333, 0.3492], ["Si", 0.3333, 0.6667, 0.3492], ["Si", 0.3333, 0.1667, 0.3492], ["Si", 0.5, 0.5, 0.3492], ["Si", 0.6667, 0.8333, 0.3492], ["Si", 0.5, 1.0, 0.3492], ["Si", 0.6667, 0.3333, 0.3492], ["Si", 0.8333, 0.6667, 0.3492], ["Si", 0.8333, 0.1667, 0.3492], ["C", 0.1667, 0.6667, 0.3365], ["C", 0.3333, 0.0, 0.3365], ["C", 0.1667, 0.1667, 0.3365], ["C", 0.3333, 0.5, 0.3365], ["C", 0.5, 0.8333, 0.3365], ["C", 0.5, 0.3333, 0.3365], ["C", 0.6667, 0.6667, 0.3365], ["C", 0.8333, 0.0, 0.3365], ["C", 0.6667, 0.1667, 0.3365], ["C", 0.8333, 0.5, 0.3365], ["C", 0.0, 0.8333, 0.3365], ["C", 0.0, 0.3333, 0.3365], ["H", 0.1667, 0.6667, 0.315], ["H", 0.3333, 0.0, 0.315], ["H", 0.1667, 0.1667, 0.315], ["H", 0.3333, 0.5, 0.315], ["H", 0.5, 0.8333, 0.315], ["H", 0.5, 0.3333, 0.315], ["H", 0.6667, 0.6667, 0.315], ["H", 0.8333, 0.0, 0.315], ["H", 0.6667, 0.1667, 0.315], ["H", 0.8333, 0.5, 0.315], ["H", 0.0, 0.8333, 0.315], ["H", 0.0, 0.3333, 0.315], ["Si", 0.9989, 0.5028, 0.9997], ["Si", 0.1625, 0.8307, 0.0005], ["Si", 0.9961, 0.9984, 0.999], ["Si", 0.1685, 0.3352, 0.0005], ["Si", 0.3333, 0.6653, 0.001], ["Si", 0.3352, 0.1663, 0.0], ["Si", 0.499, 0.5004, 0.0014], ["Si", 0.6701, 0.8371, 0.9983], ["Si", 0.5, 0.0041, 0.9998], ["Si", 0.6636, 0.3299, 0.0006], ["Si", 0.8364, 0.6672, 0.0002], ["Si", 0.8321, 0.1641, 0.9991], ["C", 0.1676, 0.6663, 0.0128], ["C", 0.3305, 0.9979, 0.0125], ["C", 0.1673, 0.167, 0.0112], ["C", 0.3334, 0.5004, 0.014], ["C", 0.4998, 0.8348, 0.011], ["C", 0.4992, 0.3344, 0.0131], ["C", 0.6678, 0.6673, 0.0114], ["C", 0.833, 0.0003, 0.0133], ["C", 0.6671, 0.1664, 0.013], ["C", 0.8308, 0.4976, 0.0126], ["C", 0.9995, 0.8342, 0.0132], ["C", 0.0006, 0.3352, 0.0111], ["Si", 0.167, 0.6665, 0.0508], ["Si", 0.3324, 0.9992, 0.0506], ["Si", 0.1666, 0.1664, 0.0502], ["Si", 0.3331, 0.4999, 0.0514], ["Si", 0.5003, 0.8342, 0.0501], ["Si", 0.4999, 0.3336, 0.0509], ["Si", 0.6675, 0.6672, 0.0502], ["Si", 0.8329, 0.9997, 0.0505], ["Si", 0.667, 0.1663, 0.0507], ["Si", 0.8325, 0.499, 0.0506], ["Si", 0.9997, 0.8338, 0.0507], ["Si", 0.9999, 0.3336, 0.0501], ["C", 0.1667, 0.5, 0.0633], ["C", 0.3333, 0.8333, 0.0633], ["C", 0.1667, 1.0, 0.0633], ["C", 0.3333, 0.3333, 0.0633], ["C", 0.5, 0.6667, 0.0633], ["C", 0.5, 0.1667, 0.0633], ["C", 0.6667, 0.5, 0.0633], ["C", 0.8333, 0.8333, 0.0633], ["C", 0.6667, 1.0, 0.0633], ["C", 0.8333, 0.3333, 0.0633], ["C", 0.0, 0.6667, 0.0633], ["C", 0.0, 0.1667, 0.0633], ["Si", 0.1667, 0.5, 0.1015], ["Si", 0.3333, 0.8333, 0.1015], ["Si", 0.1667, 1.0, 0.1015], ["Si", 0.3333, 0.3333, 0.1015], ["Si", 0.5, 0.6667, 0.1015], ["Si", 0.5, 0.1667, 0.1015], ["Si", 0.6667, 0.5, 0.1015], ["Si", 0.8333, 0.8333, 0.1015], ["Si", 0.6667, 1.0, 0.1015], ["Si", 0.8333, 0.3333, 0.1015], ["Si", 0.0, 0.6667, 0.1015], ["Si", 0.0, 0.1667, 0.1015], ["C", 0.1667, 0.6667, 0.1142], ["C", 0.3333, 0.0, 0.1142], ["C", 0.1667, 0.1667, 0.1142], ["C", 0.3333, 0.5, 0.1142], ["C", 0.5, 0.8333, 0.1142], ["C", 0.5, 0.3333, 0.1142], ["C", 0.6667, 0.6667, 0.1142], ["C", 0.8333, 0.0, 0.1142], ["C", 0.6667, 0.1667, 0.1142], ["C", 0.8333, 0.5, 0.1142], ["C", 0.0, 0.8333, 0.1142], ["C", 0.0, 0.3333, 0.1142], ["Si", 0.1667, 0.6667, 0.1522], ["Si", 0.3333, 0.0, 0.1522], ["Si", 0.1667, 0.1667, 0.1522], ["Si", 0.3333, 0.5, 0.1522], ["Si", 0.5, 0.8333, 0.1522], ["Si", 0.5, 0.3333, 0.1522], ["Si", 0.6667, 0.6667, 0.1522], ["Si", 0.8333, 0.0, 0.1522], ["Si", 0.6667, 0.1667, 0.1522], ["Si", 0.8333, 0.5, 0.1522], ["Si", 0.0, 0.8333, 0.1522], ["Si", 0.0, 0.3333, 0.1522], ["C", 1.0, 0.5, 0.1648], ["C", 0.1667, 0.8333, 0.1648], ["C", 0.0, 0.0, 0.1648], ["C", 0.1667, 0.3333, 0.1648], ["C", 0.3333, 0.6667, 0.1648], ["C", 0.3333, 0.1667, 0.1648], ["C", 0.5, 0.5, 0.1648], ["C", 0.6667, 0.8333, 0.1648], ["C", 0.5, 1.0, 0.1648], ["C", 0.6667, 0.3333, 0.1648], ["C", 0.8333, 0.6667, 0.1648], ["C", 0.8333, 0.1667, 0.1648], ["Si", 1.0, 0.5, 0.2029], ["Si", 0.1667, 0.8333, 0.2029], ["Si", 0.0, 0.0, 0.2029], ["Si", 0.1667, 0.3333, 0.2029], ["Si", 0.3333, 0.6667, 0.2029], ["Si", 0.3333, 0.1667, 0.2029], ["Si", 0.5, 0.5, 0.2029], ["Si", 0.6667, 0.8333, 0.2029], ["Si", 0.5, 1.0, 0.2029], ["Si", 0.6667, 0.3333, 0.2029], ["Si", 0.8333, 0.6667, 0.2029], ["Si", 0.8333, 0.1667, 0.2029], ["C", 0.1667, 0.6667, 0.2156], ["C", 0.3333, 0.0, 0.2156], ["C", 0.1667, 0.1667, 0.2156], ["C", 0.3333, 0.5, 0.2156], ["C", 0.5, 0.8333, 0.2156], ["C", 0.5, 0.3333, 0.2156], ["C", 0.6667, 0.6667, 0.2156], ["C", 0.8333, 0.0, 0.2156], ["C", 0.6667, 0.1667, 0.2156], ["C", 0.8333, 0.5, 0.2156], ["C", 0.0, 0.8333, 0.2156], ["C", 0.0, 0.3333, 0.2156], ["H", 0.1667, 0.6667, 0.2372], ["H", 0.3333, 0.0, 0.2372], ["H", 0.1667, 0.1667, 0.2372], ["H", 0.3333, 0.5, 0.2372], ["H", 0.5, 0.8333, 0.2372], ["H", 0.5, 0.3333, 0.2372], ["H", 0.6667, 0.6667, 0.2372], ["H", 0.8333, 0.0, 0.2372], ["H", 0.6667, 0.1667, 0.2372], ["H", 0.8333, 0.5, 0.2372], ["H", 0.0, 0.8333, 0.2372], ["H", 0.0, 0.3333, 0.2372], ["O", 0.7034, 0.2056, 0.7365], ["O", 0.3249, 0.5723, 0.8788], ["P", 0.3975, 0.7239, 0.7718], ["P", 0.515, 0.1702, 0.5983], ["O", 0.5123, 0.637, 0.6729], ["P", 0.5166, 0.7444, 0.8131], ["O", 0.1999, 0.3641, 0.9666], ["O", 0.6604, 0.7695, 0.8186], ["O", 0.7784, 0.8769, 0.6764], ["O", 0.7652, 0.8623, 0.9075], ["O", 0.3211, 0.1776, 0.668], ["P", 0.1238, 0.5199, 0.7058], ["O", 0.2833, 0.5565, 0.7003], ["O", 0.5291, 0.1761, 0.6271], ["O", 0.0403, 0.7315, 0.72], ["O", 0.3521, 0.5033, 0.9255], ["O", 0.8428, 0.1593, 0.5849], ["O", 0.6249, 0.5901, 0.6281], ["O", 0.1089, 0.4774, 0.9133], ["P", 0.685, 0.9306, 0.8948], ["O", 0.9663, 0.1697, 0.7398], ["O", 0.8628, 0.6667, 0.9674], ["O", 0.0422, 0.336, 0.7963], ["O", 0.9844, 0.4978, 0.5846], ["O", 0.2145, 0.8676, 0.6808], ["P", 0.8386, 0.8281, 0.598], ["O", 0.0041, 0.143, 0.9176], ["P", 0.9499, 0.1872, 0.7117], ["P", 0.5677, 0.2017, 0.732], ["P", 0.3163, 0.0345, 0.7311], ["O", 0.4527, 0.093, 0.7101], ["O", 0.7043, 0.628, 0.7088], ["O", 0.8411, 0.6976, 0.5842], ["P", 0.9777, 0.5142, 0.6162], ["O", 0.1326, 0.6489, 0.6222], ["O", 0.9898, 0.3869, 0.628], ["O", 0.7501, 0.0027, 0.8663], ["P", 0.9022, 0.1392, 0.8578], ["P", 0.0751, 0.7498, 0.6895], ["O", 0.2096, 0.3239, 0.8897], ["O", 0.4598, 0.7278, 0.7455], ["O", 0.141, 0.1898, 0.6347], ["P", 0.3832, 0.7364, 0.8693], ["O", 0.2808, 0.8774, 0.7395], ["P", 0.2604, 0.7702, 0.6052], ["P", 0.5011, 0.1709, 0.9533], ["O", 0.516, 0.0379, 0.5835], ["O", 0.5012, 0.4904, 0.5854], ["P", 0.3376, 0.5012, 0.9561], ["O", 0.2444, 0.7049, 0.7726], ["P", 0.1092, 0.1498, 0.8961], ["O", 0.1236, 0.5708, 0.7341], ["O", 0.9989, 0.6748, 0.9244], ["O", 0.4044, 0.3489, 0.6274], ["P", 0.0001, 0.6698, 0.9533], ["P", 0.4729, 0.5105, 0.6163], ["P", 0.2853, 0.2597, 0.6496], ["O", 0.0082, 0.1187, 0.6888], ["P", 0.385, 0.5123, 0.6852], ["O", 0.5991, 0.363, 0.725], ["P", 0.6009, 0.4709, 0.7039], ["O", 0.2759, 0.3917, 0.6662], ["O", 0.924, 0.2811, 0.8648], ["O", 0.1373, 0.8039, 0.9676], ["O", 0.7019, 0.8289, 0.5858], ["O", 0.7963, 0.1103, 0.6956], ["O", 0.6784, 0.8457, 0.9662], ["O", 0.4046, 0.6127, 0.794], ["O", 0.0003, 0.5328, 0.9669], ["O", 0.6362, 0.3062, 0.9677], ["O", 0.7525, 0.2025, 0.8011], ["Hf", 0.9924, 0.217, 0.614], ["O", 0.9843, 0.9962, 0.9669], ["O", 0.6451, 0.3086, 0.5838], ["O", 0.9382, 0.716, 0.6739], ["O", 0.0171, 0.0988, 0.8682], ["O", 0.5299, 0.8087, 0.8859], ["O", 0.334, 0.6362, 0.967], ["O", 0.1781, 0.825, 0.5851], ["O", 0.8324, 0.1568, 0.9669], ["O", 0.4248, 0.726, 0.8394], ["O", 0.9724, 0.9722, 0.5856], ["O", 0.4397, 0.1408, 0.7537], ["O", 0.3117, 0.691, 0.5847], ["O", 0.1973, 0.0834, 0.8998], ["P", 0.8523, 0.037, 0.6736], ["P", 0.8989, 0.2321, 0.806], ["O", 0.86, 0.533, 0.6263], ["O", 0.0243, 0.7137, 0.7682], ["O", 0.4343, 0.4387, 0.707], ["O", 0.1988, 0.0624, 0.7267], ["O", 0.8571, 0.0939, 0.6458], ["P", 0.226, 0.4659, 0.9015], ["Hf", 0.8354, 0.0068, 0.9427], ["Hf", 0.7373, 0.6723, 0.6635], ["O", 0.6864, 0.0354, 0.9151], ["O", 0.854, 0.8333, 0.6274], ["O", 0.3679, 0.8753, 0.623], ["O", 0.364, 0.1702, 0.9672], ["O", 0.0237, 0.3548, 0.7019], ["O", 0.4969, 0.854, 0.7934], ["P", 0.1335, 0.7268, 0.7492], ["O", 0.376, 0.5679, 0.6205], ["O", 0.2888, 0.7949, 0.8729], ["O", 0.6253, 0.445, 0.6748], ["O", 0.9021, 0.1149, 0.8263], ["O", 0.5031, 0.1765, 0.9244], ["O", 0.146, 0.3174, 0.5857], ["O", 0.077, 0.5892, 0.6842], ["O", 0.4727, 0.5004, 0.9675], ["O", 0.4984, 0.0329, 0.967], ["O", 0.3728, 0.1637, 0.5851]]}, "definitions": "The barrier for holes is the channel's valence edge less the insulator's, and that for electrons is the insulator's conduction edge less the channel's. By our own rule, the glass's valence edge passes over one filled level for every 20 anions, which in oxides usually puts it 0.2 to 0.7 eV under the highest, and with nitrogen can put it further. Its conduction edge passes over up to as many empty levels that are spread over fewer than ten atoms.", "run_times": ["r²SCAN and HSE06 on the channel's crystal (8 atoms): 8 s on 16 vCPUs (Intel Xeon).", "melt, quench and vibrations of the glass with PET-MAD, 6 runs (107 atoms): 2,508 to 2,619 s each on 4 vCPUs (AMD EPYC).", "r²SCAN relaxation of the glass in the DFT code, 6 runs (107 atoms): 429 to 899 s each on 16 vCPUs (AMD EPYC, Intel Xeon).", "levels of the glass in the DFT code, once with HSE06 and twice with dielectric-dependent PBE0, 6 runs (107 atoms): 278 to 500 s each on 16 vCPUs (AMD EPYC, Intel Xeon).", "melt and quench of the insulator on the channel with PET-MAD, 10 runs (280 atoms): 971 to 2,320 s each on 16 vCPUs (AMD EPYC).", "r²SCAN relaxation of the stack in the DFT code, 10 runs (376 atoms): 467 to 930 s each on 16 vCPUs (Intel Xeon)."]}